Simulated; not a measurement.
{"formula": "LuFeO3", "space_group": "Pnma", "property": "the gap and the moments in a hybrid functional", "method": {"name": "a hybrid functional, starting from the crystal as relaxed in r²SCAN+U (U = 2.5 eV on Fe)", "program": "dft", "settings": {"hybrid": "PBE0"}, "run_in": "PBE0", "as_run": ["The DFT code calculated the crystal as relaxed in r²SCAN+U, with no atom moved and in its magnetic order, in PBE0, which has 25% exact exchange at every range, with the rest of exchange and correlation from PBE."], "in_general": "Bands and any moments are made self-consistent in the hybrid from the ground state's magnetic order, with atoms held and without spin–orbit coupling. The less a crystal screens, the more exact exchange it needs. In our tests against 125 nonmagnetic solids' measured gaps, HSE06 was mostly nearer where PBE0 gave under 5 eV, which averaged 0.5 too wide. PBE0 was nearer above. Beyond 6.5 eV both fell short. The DFT code gives the levels and the moments, and our own scripts find the band edges among them."}, "notes": ["The DFT code calculated the crystal as relaxed in r²SCAN+U, with no atom moved and in its magnetic order, in PBE0, which has 25% exact exchange at every range, with the rest of exchange and correlation from PBE."], "structure": {"cell": {"a": 5.553, "b": 7.588, "c": 5.204}, "sites": [["Lu", "4c", 0.0717, 0.25, 0.478], ["Fe", "4a", 0, 0, 0], ["O", "4c", 0.4519, 0.25, 0.6244], ["O", "8d", 0.1933, 0.5633, 0.6896]], "relaxed_in": "r²SCAN+U (U = 2.5 eV on Fe)", "starting_structure": "a measured one from the Crystallography Open Database"}, "values": {"band_gap_by_PBE0_in_eV": 4.46}, "notes_on_the_results": {"notes": ["Band gap (PBE0): 4.46 eV, direct, at the zone-boundary point k = (0, 0.5, 0.5). r²SCAN+U's own gap is 2.74 eV, and direct. Here k is in the reciprocal axes of the conventional cell.", "Moments in PBE0: Fe 3.99 (3.93 before) μB, with a net moment of 0.00 μB per formula unit."]}, "run_times": {"this_calculation": ["PBE0 single point with band energies (20 atoms, 32 k-points, bands at 2 k-points, spin-polarised): 1.9 min on 16 vCPUs (AMD EPYC)."]}}